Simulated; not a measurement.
{"formula": "Te2Se", "space_group": "P6_3mc", "property": "point defect", "of": {"defect": "As on Se's site"}, "method": {"name": "DD-RSH-CAM supercell at one k-point, with the atoms held where r²SCAN+rVV10 left them after a search in PBEsol, and corrected for its size", "program": "VASP 6.6.1, with our DFT code for the band gap and the permittivities, our DFT code for the step to the valence-band top, and pydefect 0.10.1 for the correction", "known_error": "Four deep acceptors' levels were 0.4 to 1.2 eV deeper than measured. Any check of this hybrid's levels against measurement, here or in the notes, used r²SCAN's step from the supercell's highest filled level to the valence-band top. None was repeated with the hybrid's own step, which is used here. That step is calculated in our DFT code, and is taken to be the same in VASP."}, "notes": ["Charges from +1 to −1 were calculated, in a supercell of 48 atoms whose images lie 10.8 Å apart. There, at one mean-value k-point, away from Γ, VASP relaxed eleven defect structures with PBEsol, and then, with r²SCAN+rVV10, the best at each charge that the defect held. A relaxation stops, often at its first step in the second functional, once it is predicted to gain under 4 meV more in the first or 8 meV in the second, and that gain is counted. One that runs out of steps may have up to 50 meV left. The size correction (after Kumagai and Oba) uses a static permittivity of 18 to 194 by axis.", "Only the nearest neighbours are listed, so longer bonds may be left out.", "The remaining notes are on the crystal's structure and ground state.", "Without spin–orbit coupling, a narrow gap in r²SCAN+rVV10 of a compound of Sb, Te, Hg or Tl can be too wide as well as too narrow.", "With spin–orbit coupling a gap in r²SCAN+rVV10 is usually too narrow, so it needn't be nearer the real one than the gap without."], "values": {"host_band_gap_eV": 0.7, "stable_charges": [1, -1], "transition_levels": [{"charges": "+1/-1", "above_valence_band_eV": null, "below_conduction_band_eV": null}]}, "structure": {"cell": {"a": 4.07, "c": 12.738}, "sites": [["Te", "2a", 0, 0, 0], ["Te", "2b", "1/3", "2/3", 0.1472], ["Se", "2b", "1/3", "2/3", 0.7738]], "relaxed_in": "r²SCAN+rVV10", "starting_structure": "a calculated one from the Open Quantum Materials Database"}, "ground_state": {"method": "r²SCAN+rVV10", "program": "our DFT code", "energy_above_hull_meV_per_atom": 56, "magnetic_order": "none"}, "notes_on_the_results": {"notes": ["VASP then ran DD-RSH-CAM on three of the defect's structures and on the perfect cell, with the atoms held. Those are the states that were stable in r²SCAN or might become so, and the hybrid hasn't tested any other charge. The valence-band top is the perfect cell's highest level, moved by DD-RSH-CAM's own step from its k-point to the true top, and the gap of 0.7 eV is DD-RSH-CAM's by our DFT code. These values leave out spin–orbit coupling, which narrows the ground state's gap by 0.31 eV. The step from the perfect cell's highest filled level to the valence-band top is 0.15 eV, by two DD-RSH-CAM runs in our DFT code on r²SCAN+rVV10's structures: the perfect supercell at its one k-point, and the crystal's own cell on a k-mesh. Having only one k-point shifts that level, usually downwards through the exact exchange, and counting the step from it cancels that error. DD-RSH-CAM's share of exact exchange falls from 100% at short range to 4% at long range, which is the inverse of the crystal's electronic permittivity, and is half way between at 0.4 Å.", "As the Fermi level rises through the gap, the defect's charge goes from +1 to −1.", "At a charge of −1, it has 3 Te at 2.77 Å, where Se had 3 Te at 2.85 Å. At a charge of +1, it has 1 Se at 2.38 Å and 2 Te at 2.68 to 2.90 Å, where Se had 3 Te at 2.85 Å (of which 1 Te is now 3.70 Å away), and lies 0.8 Å off the site, and one Se atom has moved 0.9 Å towards the defect's site.", "With two or more holes, this defect may have a lower structure than the search found, since the atoms around it can then bond or move in more ways than were tried. So the values that this is likeliest to change aren't given, and the others are for the structures that were found.", "The remaining notes are on the crystal's structure and ground state.", "The crystal's relaxation began in space group Cmc2_1 with 6 atoms in the primitive cell, and ended within 0.03 Å of the higher symmetry of space group P6_3mc.", "The crystal lies 56 meV per atom above another structure of this formula, one from our own calculations in space group C2, whose strongest bonds, judged by their lengths, form chains."]}, "run_times": {"this_property": ["Our DFT code, r²SCAN DFPT permittivity and Born charges with their ground state (6 atoms, 243 k-points, 784-point k-mesh for the density and further k-points of its own for the field's response): 88 s on 16 vCPUs (AMD EPYC).", "Our DFT code, RPA@r²SCAN dielectric matrix at one q-point with its ground state (6 atoms, 4 k-points, 762 empty bands, 150 eV screening cutoff): 14 s on 16 vCPUs (AMD EPYC).", "Our DFT code, DD-RSH-CAM single point (6 atoms, 96 k-points): 50 s on 16 vCPUs (AMD EPYC).", "Our DFT code, DD-RSH-CAM's screened stand-in single point with band energies (6 atoms, 96 k-points, bands at 9 k-points): 2.8 min on 16 vCPUs (Intel Xeon).", "Our DFT code, r²SCAN single point, 2 runs (6 atoms): 11 s (48 k-points) and 18 s (243 k-points) on 4 vCPUs (AMD EPYC).", "Our DFT code, r²SCAN single point with band energies, 4 runs (6 atoms, 128 k-points): from 14 s (bands at 10 k-points) to 35 s (bands at 147 k-points) on 4 vCPUs (AMD EPYC), summing to 93 s.", "Our DFT code, HSE06 single point with band energies (6 atoms, 96 k-points, bands at 9 k-points): 2.6 min on 16 vCPUs (AMD EPYC).", "Our DFT code, r²SCAN single point with band energies (6 atoms, 96 k-points, bands at 4 k-points): 12 s on 4 vCPUs (AMD EPYC).", "Our DFT code, r²SCAN DFPT Γ-point phonons, permittivity and Born charges with their ground state (6 atoms, 243 k-points, 784-point k-mesh for the density and further k-points of its own for the field's response): 1.7 min on 16 vCPUs (AMD EPYC).", "pydefect, finite-size charge corrections, 13 runs: 2 to 3 s each on 4 vCPUs (AMD EPYC), summing to 37 s.", "Our DFT code, DD-RSH-CAM single point of the perfect supercell for the step to the valence-band top (48 atoms, 1 k-point): 32 s on 16 vCPUs (Intel Xeon).", "Our DFT code, DD-RSH-CAM single point with band edges for the step to the valence-band top (6 atoms, 98 k-points): 51 s on 16 vCPUs (Intel Xeon).", "Its runs, timed or not, include those on the perfect crystal, and the semilocal search for the defect's structures."]}}